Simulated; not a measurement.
{"formula": "KLaCr2O8", "space_group": "P2_1/c", "property": "electric field gradients and quadrupole couplings", "method": {"name": "r²SCAN", "program": "dft", "known_error": "In our tests on 74 crystals, 83 quadrupole couplings of various elements lay typically 10% from the measured ones, and within 25% four times in five, though small ones can be far off."}, "notes": ["The gradients are for atoms at rest. Vzz is the tensor's principal value of largest size. A coupling is the size of eQVzz/h, for the isotope's tabulated quadrupole moment Q (Stone, IAEA, INDC(NDS)-0833, 2021). A site's number counts its element's sites in the structure's order.", "The remaining notes are on the crystal's structure and ground state.", "In a chromate or an alkali metal's vanadate, the gap in r²SCAN can be too wide, as four were by 15 to 23% in our tests."], "caution": "Some of these results are doubtful; see the notes after them.", "structure": {"cell": {"a": 8.698, "b": 7.49, "c": 11.053, "beta": 92.63}, "sites": [["K", "4e", 0.0679, 0.1522, 0.3374], ["La", "4e", 0.4398, 0.6637, 0.655], ["Cr", "4e", 0.2152, 0.6648, 0.4107], ["Cr", "4e", 0.306, 0.1636, 0.6063], ["O", "4e", 0.0833, 0.5248, 0.3707], ["O", "4e", 0.1241, 0.1324, 0.6054], ["O", "4e", 0.1889, 0.7455, 0.0435], ["O", "4e", 0.235, 0.6817, 0.8051], ["O", "4e", 0.3526, 0.1594, 0.1908], ["O", "4e", 0.3592, 0.1874, 0.4674], ["O", "4e", 0.3828, 0.5617, 0.4374], ["O", "4e", 0.4038, 0.5012, 0.1769]], "relaxed_in": "r²SCAN", "starting_structure": "a measured one from the Crystallography Open Database"}, "values": {"sites": {"K": {"Vzz_1e21_V_per_m2": 1.06, "asymmetry": 0.47, "isotope": "39K", "quadrupole_coupling_size_MHz": 1.54, "highest_NQR_line_MHz": 0.798}, "La": {"Vzz_1e21_V_per_m2": 11.0, "asymmetry": 0.7, "Vzz_axis": "at 89° to its shortest bond (to O)", "isotope": "139La", "quadrupole_coupling_size_MHz": 54.7, "highest_NQR_line_MHz": 11.1}, "Cr1": {"Vzz_1e21_V_per_m2": 4.39, "asymmetry": 0.46, "isotope": "53Cr", "quadrupole_coupling_size_MHz": 15.9, "highest_NQR_line_MHz": 8.23}, "Cr2": {"Vzz_1e21_V_per_m2": 2.75, "asymmetry": 0.61, "isotope": "53Cr", "quadrupole_coupling_size_MHz": 9.98, "highest_NQR_line_MHz": 5.3}, "O1": {"Vzz_1e21_V_per_m2": -2.27, "asymmetry": 0.99, "isotope": "17O", "quadrupole_coupling_size_MHz": 1.4, "highest_NQR_line_MHz": 0.372}, "O2": {"Vzz_1e21_V_per_m2": 2.32, "asymmetry": 0.61, "isotope": "17O", "quadrupole_coupling_size_MHz": 1.43, "highest_NQR_line_MHz": 0.405}, "O3": {"Vzz_1e21_V_per_m2": -3.57, "asymmetry": 0.87, "isotope": "17O", "quadrupole_coupling_size_MHz": 2.21, "highest_NQR_line_MHz": 0.597}, "O4": {"Vzz_1e21_V_per_m2": 3.6, "asymmetry": 0.92, "isotope": "17O", "quadrupole_coupling_size_MHz": 2.23, "highest_NQR_line_MHz": 0.597}, "O5": {"Vzz_1e21_V_per_m2": -3.95, "asymmetry": 0.77, "isotope": "17O", "quadrupole_coupling_size_MHz": 2.45, "highest_NQR_line_MHz": 0.672}, "O6": {"Vzz_1e21_V_per_m2": 3.38, "asymmetry": 0.82, "isotope": "17O", "quadrupole_coupling_size_MHz": 2.09, "highest_NQR_line_MHz": 0.57}, "O7": {"Vzz_1e21_V_per_m2": 3.61, "asymmetry": 0.75, "isotope": "17O", "quadrupole_coupling_size_MHz": 2.24, "highest_NQR_line_MHz": 0.617}, "O8": {"Vzz_1e21_V_per_m2": 4.07, "asymmetry": 0.8, "isotope": "17O", "quadrupole_coupling_size_MHz": 2.52, "highest_NQR_line_MHz": 0.688}}}, "ground_state": {"method": "r²SCAN", "program": "dft", "energy_above_hull_meV_per_atom": 0, "magnetic_order": "none"}, "notes_on_the_results": {"notes": ["Where the asymmetry is near 1, Vzz's sign and axis say little."]}, "run_times": {"this_property": ["r²SCAN single point with electric field gradients (48 atoms, 60 k-points): 32 s on 16 vCPUs (AMD EPYC)."]}}